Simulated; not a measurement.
{"formula": "YPdSn", "space_group": "P-62m", "property": "phonon-limited electrical resistivity", "method": {"name": "Harmonic phonons and their coupling to the electrons by linear response in PBEsol, with spin–orbit coupling, and then the Boltzmann equation, whose result our own script scales to the converged plasma energy", "program": "dft", "known_error": "In our tests on 16 heavy metals it gave 0.6 to 1.3 times the measured resistivities, and typically 0.85 times."}, "notes": ["The mesh of phonons stands for a supercell 12 Å wide. The electrons' smearing of 0.4 eV, with which the phonons were calculated, can hide a weak charge-density wave. For the sums over the Fermi surface, the phonons and their coupling were interpolated onto a much denser mesh.", "The resistivity that is given without an axis is the inverse of the conductivity's mean over directions, the mean free path is a mean too, and the plasma energy a root mean square.", "In our tests on 19 superconductors, which were without spin–orbit coupling, λ in PBEsol missed the value inferred from experiment by a factor of 1.4 on average.", "It's in PBEsol since we don't run r²SCAN's linear response with spin–orbit coupling."], "caution": "Some of these results are doubtful; see the notes after them.", "values": {"resistivity_300K_microohm_cm": 32, "resistivity_by_axis_300K_microohm_cm": {"a": 42, "c": 22}, "resistivity_rise_300K_percent_per_K": 0.35, "resistivity_77K_microohm_cm": 6.2, "resistivity_of_8nm_wire_along_best_of_three_axes_300K_microohm_cm": 33, "current_weighted_mean_free_path_300K_nm": 9.3, "drude_lifetime_300K_fs": 18, "electronic_thermal_conductivity_by_wiedemann_franz_300K_W_per_m_K": 23, "plasma_energy_eV": 2.9, "plasma_energy_by_axis_eV": {"a": 2.4, "c": 3.7}, "root_mean_square_fermi_speed_1e6_m_per_s": 0.43, "states_of_both_spins_at_fermi_level_per_eV_per_atom": 0.36, "electron_phonon_coupling_lambda": 0.21, "transport_electron_phonon_coupling": 0.24, "phonon_energy_below_which_half_of_the_transport_coupling_lies_meV": 12, "phonon_energy_below_which_half_of_the_resistivity_at_77K_lies_meV": 11}, "structure": {"cell": {"a": 7.493, "c": 4.02}, "sites": [["Y", "3f", 0.4072, 0, 0], ["Pd", "1a", 0, 0, 0], ["Pd", "2d", "1/3", "2/3", 0.5], ["Sn", "3g", 0.7427, 0, 0.5]], "relaxed_in": "r²SCAN", "starting_structure": "a calculated one from the Materials Cloud three-dimensional crystals database, as copied in the data set Massive Atomic Diversity"}, "ground_state": {"method": "r²SCAN", "program": "dft", "energy_above_hull_meV_per_atom": 5, "magnetic_order": "none"}, "notes_on_the_results": {"notes": ["The values aren't for the structure given, but for the one to which it relaxes again in PBEsol without spin–orbit coupling, where its volume is 2.9% smaller.", "In μΩ cm, the resistivity is 1207 times the transport coupling, λ_tr, over the square of the plasma energy in eV, times 0.98 for how fully 300 K excites the phonons, and times 0.95 for the rest: the current favours the states that scatter least, and the bands change within kT of the Fermi level. The rise with temperature and the value at 77 K are by Ziman's formula, which at 77 K lay 10 to 80% above the full Boltzmann equation in our tests.", "The wire is a square one along c, the best of three directions at right angles, whose walls scatter every electron diffusely. Wires in other directions may differ: in our two tests on cubic metals, they gave up to 7% more in NiAl, and about twice as much in ReO₃.", "The mean free path isn't scaled to the converged plasma energy, and its convergence with the mesh for the Fermi surface wasn't checked. With an eighth of the points on the mesh for the Fermi surface, the resistivity comes out within 1%, and the wire's differs by under 1%. The full mesh's density of states is within 3% of the converged one. The phonons' own mesh wasn't refined. At q = (0, 0, 0.5) and q = (0.5, 0, 0.5) in the reciprocal axes of the cell that is given, where a distortion would double the primitive cell, the phonons are merely interpolated, so an instability there could be missed.", "The remaining notes are on the crystal's structure and ground state.", "The crystal lies 5 meV per atom above another structure of this formula, one from the Materials Project in space group Pnma."]}, "run_times": {"this_property": ["PBEsol single point, 2 runs (9 atoms): 8 s (54 k-points) and 18 s (637 k-points) on 4 vCPUs (Intel Xeon).", "PBEsol relaxation (9 atoms, 225 k-points, 5 steps): 14 s on 4 vCPUs (Intel Xeon).", "PBEsol+SOC DFPT electron–phonon coupling with its ground state, Boltzmann resistivity and Eliashberg equations (9 atoms, 324 k-points, 12-point q-mesh, 6,144-point fine k- and q-mesh): 36 min on 60 vCPUs (Intel Xeon).", "Together these used 36 vCPU-hours."]}}